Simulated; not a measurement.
{"formula": "Ta3Nb6Pt", "space_group": "P2_1/m", "property": "Bader charges", "method": {"name": "r²SCAN, with Bader's analysis of the density", "program": "our DFT code", "known_error": "In our tests on over 100 crystals, our DFT code's and VASP's mean charges of an element differed by 0.01 e in the median, and by about 0.3 e at most, in perchlorates, where our DFT code's match a calculation with all the electrons."}, "notes": ["Sites are numbered by element in the order of the structure's list, and are given only where an element's atoms differ by 0.05 e or more.", "A Bader charge is not an oxidation state: in a salt it's usually smaller, and in an alloy it also counts how the atoms share the space.", "Our own script averages the atoms' charges, and gives any maximum of the density on a bond between two like atoms of a non-metal or metalloid to those atoms.", "Electrons between the atoms, as in an electride, count as an atom's unless the density has a maximum there.", "The values leave out spin–orbit coupling."], "values": {"mean_charges_e": {"Ta": -0.05, "Nb": 0.32, "Pt": -1.75}, "charges_of_unlike_sites_e": {"Ta1": -0.04, "Ta2": -0.1, "Ta3": -0.02, "Nb1": 0.26, "Nb2": 0.55, "Nb3": 0.26, "Nb4": 0.15, "Nb5": 0.55, "Nb6": 0.15}, "mean_basin_volumes_Å3": {"Ta": 18.4, "Nb": 16.5, "Pt": 22.5}}, "structure": {"cell": {"a": 8.017, "b": 4.695, "c": 9.818, "beta": 106.8}, "sites": [["Ta", "2e", 0.0544, 0.25, 0.4031], ["Ta", "2e", 0.2486, 0.25, 0.0039], ["Ta", "2e", 0.8434, 0.25, 0.7978], ["Nb", "2e", 0.1402, 0.25, 0.6971], ["Nb", "2e", 0.3588, 0.25, 0.3099], ["Nb", "2e", 0.5506, 0.25, 0.9047], ["Nb", "2e", 0.6524, 0.25, 0.1977], ["Nb", "2e", 0.7404, 0.25, 0.4976], ["Nb", "2e", 0.9552, 0.25, 0.1052], ["Pt", "2e", 0.4413, 0.25, 0.6162]], "relaxed_in": "r²SCAN", "starting_structure": "a calculated one from the Alexandria database"}, "ground_state": {"method": "r²SCAN", "program": "our DFT code", "energy_above_hull_meV_per_atom": 33, "magnetic_order": "none"}, "run_times": {"this_property": ["Our DFT code, r²SCAN single point with Bader charges (20 atoms, 270 k-points): 67 s on 16 vCPUs (Intel Xeon)."]}}